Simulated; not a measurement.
{"material": "amorphous SiO₂/largely crystalline HfO₂ with an oxide layer of 75% Ti and 25% Eu", "family": "dipole layers between amorphous silica and largely crystalline hafnia", "design": {"dopant": "Eu", "codopant": "Ti", "share": 75}, "added_cations_1e14_per_cm2": {"Eu": 1.81, "Ti": 5.44}, "method": "Learned potentials made this structure. NEP89 quenched the two films, and PET-MAD relaxed them, and then, with every mass set to 25 u, melted the middle of the stack at 5000 K, held it at 3200 K for 4.5 ps, cooled it to 1400 K in 9 ps and then to 100 K, and relaxed it. r²SCAN in VASP at 420 eV (PAW, Γ point, dipole correction) then relaxed it for up to 12 steps, towards 0.12 eV/Å. Atoms tagged 0 stayed where the potentials put them, and those tagged 2 moved as one body. A threshold shift is the vacuum step of a blank, which is the same stack with a layer of HfO₂, less this stack's. The learned potential is poor for open 4f shells, so it melted Y in place of Eu, and only the DFT relaxation tells the two apart. There Eu is trivalent, with its 4f electrons held in the core, so their levels are left out of the gap. Our DFT code has no PAW file of Eu, Gd or Yb with 4f in the core, so VASP calculated these cells. The undoped ones are our DFT code's.", "check_against_measurements": "This method missed its check: for six elements, differences between mean shifts were 0.32 V off, where 0.25 was allowed and predicting no change gives 0.44. That supports a large change's direction, and not its size. The other quantities are unchecked. No measured shift was compared for Eu. Measured with Ti alone, in other stacks: about +0.25 V for 1 nm of its oxide (Maeng et al., Applied Physics Letters 96, 082905, 2010).", "limits": "There is no silicon channel, gate metal or fixed charge, and the layer was put at the interface by hand. The potentials have no explicit long-range electrostatics. PET-MAD's energies favour large dipoles more than r²SCAN's do, so it probably exaggerates differences between layers. The slab's free faces can set its gap. The melt's height is fixed by an assumed volume for each oxide, which the added thickness mostly repeats.", "note": "This is one small glass. Its step scatters from glass to glass by 0.6 to 1.2 V, depending on the layer, so only the mean of many is a prediction. A state's shares are of its weight inside VASP's PAW spheres, and another division would give other shares.", "zero_of_the_shifts": "The blank only adds HfO₂ to HfO₂, which should shift nothing, yet its vacuum step lies 0.26 ± 0.05 V from that of the stack with no layer, for an unknown cause. So the zero of these shifts is unsure by about that much, and those from the blank were mostly more negative than the measured ones. This layer's mean shift is negative from the blank and positive from the stack with no layer, so the calculation doesn't show which way it moves a threshold.", "threshold_shift_of_all_cells_V": {"mean": -0.197, "standard_error": 0.057, "cells": 125, "mean_from_the_stack_with_no_layer": 0.061}, "r2SCAN": {"vacuum_step_hafnia_less_silica_eV": -1.157, "slab_gap_eV": 3.068, "highest_filled_state_shares": {"Si": 0.0, "O": 0.91, "Hf": 0.09, "Ti": 0.0, "Eu": 0.0}, "lowest_empty_state_shares": {"Si": 0.01, "O": 0.09, "Hf": 0.03, "Ti": 0.87, "Eu": 0.0}, "threshold_shift_V": -0.76, "largest_force_left_eV_per_angstrom": 0.098, "dopants": {"Eu": {"effective_coordination_number": 5.54, "oxygen_bond_angstrom": 2.327, "share_of_its_oxygens_on_Si": 0.0, "share_of_its_oxygens_on_Hf": 0.8}, "Ti": {"effective_coordination_number": 4.1, "oxygen_bond_angstrom": 1.86, "share_of_its_oxygens_on_Si": 0.46, "share_of_its_oxygens_on_Hf": 0.42}}, "Si_O_Si_bridges": 41, "oxygens_on_one_Si": 14, "O_O_bonds": 0}, "structure_from_the_learned_potentials": {"cell_angstrom": [10.5, 10.5, 29.0], "elements": "Si Si O O Si O Si O O O O O Si O O O Si O O O O Si O O Si O O O O O Si O O O O O O Si O O Si O O O Si O O O O O O Si O Si O O O Si O Si Si O Si Si Si Si Si O Si O Si O O O O Hf O Hf O O Hf O O Hf Hf Hf O Hf Hf O Hf O O O O O O O O Hf Hf O O O Hf Hf O Hf O O O O O Hf O O Hf Hf O O O Hf O O O O O Hf O O O Hf Hf O O O O Hf Hf Hf O O O O O Ti O O Ti O Eu O O O Ti O O O O O Ti O Ti O Eu Ti O", "tags": "11101100101010010100111100111001100011101110011100100000011110100000011022212222111112112111122221212221221222112112221111211121112221221121212111111111111111111111111", "positions_angstrom": [[9.443, 6.942, 11.47], [0.518, 4.426, 11.716], [9.535, 7.632, 9.996], [8.092, 8.083, 7.75], [0.196, 2.776, 9.104], [2.026, 0.241, 15.837], [3.524, 4.917, 7.775], [3.116, 3.634, 6.83], [1.452, 8.609, 12.234], [4.098, 6.416, 5.283], [4.316, 3.759, 11.587], [0.769, 2.7, 5.854], [2.617, 7.761, 11.508], [2.774, 8.664, 6.253], [2.64, 6.227, 7.416], [7.671, 1.153, 9.544], [5.498, 5.743, 5.915], [0.541, 3.998, 10.14], [1.29, 6.825, 5.327], [4.812, 10.078, 5.847], [2.784, 8.246, 9.973], [3.343, 4.825, 12.317], [0.268, 6.02, 11.674], [3.224, 0.229, 10.768], [6.309, 0.128, 6.041], [5.06, 5.32, 7.422], [9.374, 7.933, 12.707], [4.265, 5.413, 13.585], [3.54, 4.395, 9.288], [6.863, 2.955, 7.484], [2.055, 2.389, 6.81], [5.352, 2.364, 9.43], [8.021, 1.076, 17.181], [10.346, 6.828, 7.668], [1.585, 2.335, 8.368], [8.13, 5.674, 8.762], [3.855, 8.561, 12.384], [5.457, 8.579, 11.858], [1.126, 0.531, 13.058], [6.619, 6.899, 5.859], [8.729, 1.054, 10.723], [10.095, 1.69, 10.122], [8.115, 6.025, 11.357], [3.594, 10.123, 8.282], [2.75, 7.057, 6.022], [8.019, 3.599, 10.763], [5.978, 4.951, 10.023], [5.236, 9.022, 10.288], [6.418, 1.572, 5.282], [9.166, 7.465, 5.427], [9.31, 10.138, 11.259], [3.431, 10.082, 6.676], [10.021, 4.987, 5.917], [7.791, 7.989, 6.142], [2.642, 0.963, 6.312], [6.151, 4.342, 5.308], [6.517, 0.387, 7.626], [5.893, 5.939, 13.387], [2.959, 6.205, 11.553], [3.748, 9.564, 9.769], [4.852, 3.792, 10.044], [9.66, 3.036, 7.837], [7.582, 5.029, 10.173], [9.029, 7.041, 8.589], [10.364, 6.546, 6.057], [6.956, 3.012, 5.851], [6.589, 1.735, 8.512], [8.534, 3.008, 5.455], [9.867, 3.431, 6.262], [3.231, 9.263, 17.637], [2.213, 9.234, 16.395], [7.341, 9.453, 5.589], [5.886, 7.444, 23.712], [8.279, 9.193, 21.705], [3.079, 0.443, 23.659], [6.69, 7.547, 16.623], [5.557, 2.194, 21.901], [9.696, 0.44, 22.19], [5.886, 0.444, 23.712], [3.029, 9.195, 21.702], [10.06, 7.906, 18.227], [7.587, 3.841, 16.543], [2.478, 2.46, 18.455], [4.293, 2.218, 19.102], [0.874, 1.898, 19.619], [7.03, 9.193, 23.289], [0.608, 3.882, 20.169], [8.311, 1.717, 19.214], [4.444, 7.444, 22.185], [9.276, 10.212, 14.113], [2.926, 9.202, 19.573], [6.775, 4.592, 13.302], [4.275, 0.356, 20.04], [5.557, 5.693, 21.9], [3.028, 2.195, 21.703], [0.637, 0.44, 23.715], [3.028, 5.697, 21.703], [2.45, 5.687, 15.619], [8.327, 3.945, 23.664], [8.444, 5.058, 17.952], [1.782, 5.691, 23.29], [5.886, 3.945, 23.714], [0.307, 9.192, 21.902], [0.769, 8.661, 16.851], [7.031, 5.693, 23.29], [1.782, 2.191, 23.29], [6.064, 1.046, 15.185], [7.031, 2.193, 23.29], [0.636, 3.942, 23.718], [3.077, 3.944, 23.658], [6.877, 0.456, 19.77], [4.632, 7.624, 20.002], [8.278, 2.195, 21.706], [4.709, 5.625, 18.734], [7.033, 9.307, 15.556], [3.078, 7.444, 23.661], [9.694, 7.441, 22.19], [4.445, 3.945, 22.186], [1.644, 0.111, 19.689], [8.12, 3.664, 19.323], [9.708, 0.717, 20.154], [1.341, 5.71, 19.923], [0.306, 5.692, 21.903], [3.271, 2.826, 15.377], [4.626, 6.851, 16.964], [10.04, 6.048, 18.987], [0.306, 2.192, 21.905], [7.4, 0.261, 13.897], [2.634, 5.468, 18.519], [4.635, 4.026, 17.539], [0.638, 7.441, 23.715], [1.783, 9.19, 23.289], [9.694, 3.941, 22.191], [6.181, 9.07, 17.916], [8.327, 7.444, 23.665], [8.328, 0.442, 23.663], [1.288, 7.786, 19.613], [6.737, 9.065, 19.879], [4.446, 0.445, 22.187], [9.311, 2.649, 16.176], [5.556, 9.194, 21.899], [8.542, 8.6, 19.242], [8.278, 5.696, 21.705], [8.195, 2.359, 14.37], [0.629, 2.535, 15.284], [10.21, 9.602, 12.73], [1.913, 4.105, 12.536], [6.339, 9.631, 12.648], [6.477, 0.179, 16.828], [2.941, 8.363, 15.193], [5.524, 3.073, 15.859], [3.594, 0.884, 13.557], [4.614, 3.985, 20.074], [6.664, 6.131, 18.29], [2.12, 1.585, 14.683], [5.884, 7.033, 12.185], [5.33, 1.498, 17.552], [7.929, 1.508, 12.11], [8.63, 7.053, 16.935], [9.877, 3.772, 12.662], [3.759, 6.741, 15.358], [10.131, 2.043, 18.047], [8.142, 3.326, 12.734], [5.954, 6.685, 14.829], [1.898, 3.955, 16.776], [2.727, 10.352, 12.491], [10.089, 4.377, 16.852]]}, "structure_after_r2SCAN": {"cell_angstrom": [10.5, 10.5, 29.0], "elements": "Si Si O O Si O Si O O O O O Si O O O Si O O O O Si O O Si O O O O O Si O O O O O O Si O O Si O O O Si O O O O O O Si O Si O O O Si O Si Si O Si Si Si Si Si O Si O Si O O O O Hf O Hf O O Hf O O Hf Hf Hf O Hf Hf O Hf O O O O O O O O Hf Hf O O O Hf Hf O Hf O O O O O Hf O O Hf Hf O O O Hf O O O O O Hf O O O Hf Hf O O O O Hf Hf Hf O O O O O Ti O O Ti O Eu O O O Ti O O O O O Ti O Ti O Eu Ti O", "tags": "11101100101010010100111100111001100011101110011100100000011110100000011022212222111112112111122221212221221222112112221111211121112221221121212111111111111111111111111", "positions_angstrom": [[9.419, 6.942, 11.479], [0.503, 4.44, 11.691], [9.512, 7.628, 10.004], [8.092, 8.083, 7.75], [0.196, 2.78, 9.101], [1.841, 0.544, 15.812], [3.524, 4.917, 7.775], [3.116, 3.634, 6.83], [1.401, 8.598, 12.24], [4.098, 6.416, 5.283], [4.305, 3.764, 11.588], [0.769, 2.7, 5.854], [2.567, 7.777, 11.501], [2.774, 8.664, 6.253], [2.64, 6.227, 7.416], [7.68, 1.154, 9.527], [5.498, 5.743, 5.915], [0.53, 4.022, 10.114], [1.29, 6.825, 5.327], [4.812, 10.078, 5.847], [2.739, 8.266, 9.968], [3.329, 4.848, 12.297], [0.248, 6.03, 11.689], [3.178, 0.22, 10.814], [6.309, 0.128, 6.041], [5.06, 5.32, 7.422], [9.306, 7.93, 12.718], [4.257, 5.465, 13.544], [3.528, 4.392, 9.286], [6.863, 2.955, 7.484], [2.055, 2.389, 6.81], [5.353, 2.367, 9.433], [7.816, 1.351, 17.093], [10.346, 6.828, 7.668], [1.585, 2.335, 8.368], [8.13, 5.674, 8.762], [3.828, 8.553, 12.395], [5.427, 8.629, 11.835], [1.033, 0.561, 13.036], [6.619, 6.899, 5.859], [8.728, 1.055, 10.714], [10.096, 1.701, 10.126], [8.111, 5.992, 11.361], [3.594, 10.123, 8.282], [2.75, 7.057, 6.022], [7.968, 3.588, 10.705], [5.946, 4.974, 10.016], [5.192, 9.052, 10.27], [6.418, 1.572, 5.282], [9.166, 7.465, 5.427], [9.286, 10.126, 11.231], [3.431, 10.082, 6.676], [10.021, 4.987, 5.917], [7.791, 7.989, 6.142], [2.642, 0.963, 6.312], [6.151, 4.342, 5.308], [6.517, 0.387, 7.626], [5.867, 6.029, 13.354], [2.931, 6.217, 11.525], [3.697, 9.586, 9.779], [4.839, 3.792, 10.042], [9.66, 3.036, 7.837], [7.551, 5.038, 10.153], [9.029, 7.041, 8.589], [10.364, 6.546, 6.057], [6.956, 3.012, 5.851], [6.589, 1.735, 8.512], [8.534, 3.008, 5.455], [9.867, 3.431, 6.262], [3.028, 9.491, 17.528], [2.011, 9.507, 16.286], [7.341, 9.453, 5.589], [5.559, 7.804, 23.561], [7.951, 9.553, 21.554], [2.751, 0.804, 23.508], [6.517, 7.815, 16.528], [5.23, 2.554, 21.75], [9.368, 0.8, 22.039], [5.558, 0.804, 23.561], [2.702, 9.555, 21.552], [9.855, 8.201, 18.128], [7.411, 4.062, 16.475], [2.236, 2.78, 18.346], [4.053, 2.576, 18.945], [0.627, 2.24, 19.512], [6.702, 9.553, 23.138], [0.477, 4.221, 20.051], [8.055, 2.077, 19.09], [4.117, 7.804, 22.034], [9.155, 10.278, 14.072], [2.652, 9.547, 19.441], [6.732, 4.672, 13.306], [3.982, 0.728, 19.9], [5.23, 6.053, 21.749], [2.701, 2.555, 21.552], [0.309, 0.801, 23.564], [2.701, 6.057, 21.552], [2.328, 6.013, 15.363], [7.999, 4.305, 23.513], [8.271, 5.361, 17.8], [1.454, 6.051, 23.139], [5.558, 4.305, 23.563], [-0.021, 9.552, 21.751], [0.57, 8.905, 16.718], [6.704, 6.053, 23.14], [1.454, 2.552, 23.139], [5.898, 1.26, 15.077], [6.703, 2.553, 23.14], [0.309, 4.302, 23.567], [2.75, 4.304, 23.507], [6.638, 0.765, 19.597], [4.358, 7.951, 19.874], [7.951, 2.555, 21.555], [4.467, 5.937, 18.565], [6.875, 9.545, 15.484], [2.751, 7.804, 23.51], [9.366, 7.802, 22.04], [4.118, 4.305, 22.035], [1.368, 0.443, 19.481], [7.993, 4.029, 19.244], [9.43, 1.08, 20.023], [1.142, 6.049, 19.809], [-0.021, 6.052, 21.752], [3.069, 3.091, 15.191], [4.429, 7.17, 16.785], [9.874, 6.331, 18.81], [-0.022, 2.552, 21.754], [7.288, 0.371, 13.888], [2.416, 5.849, 18.376], [4.374, 4.319, 17.399], [0.31, 7.802, 23.564], [1.455, 9.55, 23.138], [9.367, 4.301, 22.04], [6.0, 9.332, 17.817], [8.0, 7.804, 23.514], [8.0, 0.802, 23.512], [1.039, 8.121, 19.505], [6.508, 9.383, 19.779], [4.118, 0.805, 22.036], [9.134, 2.91, 16.089], [5.229, 9.555, 21.748], [8.314, 8.797, 19.193], [7.951, 6.056, 21.554], [8.072, 2.459, 14.311], [0.426, 2.751, 15.17], [10.137, 9.608, 12.748], [1.9, 4.112, 12.506], [6.268, 9.709, 12.631], [6.245, 0.476, 16.765], [2.745, 8.714, 15.03], [5.341, 3.37, 15.644], [3.483, 1.042, 13.545], [4.333, 4.34, 19.931], [6.434, 6.355, 18.108], [1.918, 1.81, 14.56], [5.888, 7.086, 12.116], [5.126, 1.825, 17.434], [7.922, 1.538, 12.085], [8.438, 7.337, 16.839], [9.858, 3.754, 12.607], [3.632, 7.09, 15.149], [9.887, 2.394, 17.955], [8.095, 3.385, 12.664], [5.898, 6.861, 14.746], [1.717, 4.293, 16.614], [2.678, 10.374, 12.562], [9.878, 4.672, 16.656]]}, "run_times": ["melt and quench of 2 cells with the learned potential PET-MAD, 64 runs (167 atoms): 2,162 to 5,588 s each on 4 vCPUs (AMD EPYC, Intel Xeon).", "r²SCAN relaxation in VASP, 128 runs (167 atoms): 905 to 18,581 s each on 16 vCPUs (AMD EPYC, Intel Xeon).", "HSE06 single point in VASP, 4 runs (167 atoms): 1,545 to 2,309 s each on 16 vCPUs (AMD EPYC)."]}